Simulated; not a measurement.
{"formula": "La2Au3InAl4", "space_group": "P-4m2", "property": "Mössbauer parameters", "of": {"nucleus": "197Au"}, "method": {"name": "r²SCAN", "program": "dft", "known_error": "Those of linear gold(I) were 11 to 38% too small, and those of square-planar gold(III) up to 1.9 mm/s off, most of all where the measured one is near zero."}, "notes": ["Spin–orbit coupling is left out, which can move the gradients at and beside Au and In. In our tests it moved some heavy elements' by next to nothing, and Bi's in Bi₂Se₃ by over half.", "The line was fitted to shifts from −1.47 to +2.45 mm/s, so one outside that range may be further off."], "values": {"sites": {"Au1": {"isomer_shift_mm_per_s": null, "quadrupole_splitting_mm_per_s": -2.08, "Vzz_1e21_V_per_m2": -19.6, "asymmetry": 0, "Vzz_axis": "along c"}, "Au2": {"isomer_shift_mm_per_s": null, "quadrupole_splitting_mm_per_s": 0.49, "Vzz_1e21_V_per_m2": 4.65, "asymmetry": 0.1, "Vzz_axis": "along c (towards a neighbouring Al)"}}}, "structure": {"cell": {"a": 4.444, "c": 10.8}, "sites": [["La", "2g", 0, 0.5, 0.2552], ["Au", "1a", 0, 0, 0], ["Au", "2g", 0, 0.5, 0.6236], ["In", "1b", 0.5, 0.5, 0], ["Al", "1c", 0.5, 0.5, 0.5], ["Al", "1d", 0, 0, 0.5], ["Al", "2g", 0, 0.5, 0.855]], "relaxed_in": "r²SCAN", "starting_structure": "a calculated one from the Alexandria database"}, "ground_state": {"method": "r²SCAN", "program": "dft", "energy_above_hull_meV_per_atom": 0, "magnetic_order": "none"}, "notes_on_the_results": {"notes": ["The parameters are for atoms at rest. Velocities are for the γ ray of 77.3 keV. The splitting has the sign of eQVzz, for the ground level's tabulated quadrupole moment Q of +547 mb (Stone, IAEA, INDC(NDS)-0833, 2021). A site's number counts its element's sites in the structure's order.", "At Au1 the isomer shift comes out as +3.45 mm/s.", "At Au2 the isomer shift comes out as +5.24 mm/s.", "By Löwdin's projections in the DFT code, Au1's d orbitals hold 9.58 electrons, and dxy + dx²−y² − (dxz + dyz)/2 − dz² is +0.02, with z along the axis of Vzz; Au2's d orbitals hold 9.52 electrons, and dxy + dx²−y² − (dxz + dyz)/2 − dz² is 0.00, with z along the axis of Vzz. These counts move charge from anions to cations, so they compare only between sites with like neighbours, and to about 0.03 electron. A positive imbalance makes Vzz more positive, but uneven p orbitals, which aren't counted, often outweigh it.", "The isomer shift is against a source in Pt, from the density at the nucleus by a straight line that is fitted to the measured shifts of 12 sites. It misses those by nearly a fifth of their range, so the shift isn't given as a value."]}, "run_times": {"this_property": ["r²SCAN single point with electric field gradients (10 atoms, 1,960 k-points): 2.7 min on 4 vCPUs (Intel Xeon).", "r²SCAN single point with electric field gradients on a coarser k-mesh as a check (10 atoms, 864 k-points): 1.9 min on 4 vCPUs (Intel Xeon).", "r²SCAN single point (10 atoms, 384 k-points): 25 s on 4 vCPUs (AMD EPYC).", "Together these used 20 vCPU-minutes."]}}